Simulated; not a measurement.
{"formula": "YCuSn", "space_group": "P6_3/mmc", "property": "relaxed structure and formation energy", "method": {"name": "r²SCAN", "program": "dft", "known_error": "On alloys and other crystals with few anions or none in our tests, it missed measured formation enthalpies by 0.05 eV per atom and volumes by 1.5% on average. Its competing phases and elements may have used any of our builds. Put on one zero, their energies agreed within 0.13 meV per atom in nine of ten, but about one magnetic run in fifty ended in another state."}, "notes": ["A learned potential took the relaxation's first steps, and DFT finished it. No distortion of lower symmetry was looked for, except any that an order of spins or orbitals brings, so the crystal may be unstable against one.", "The values with spin–orbit coupling rest on a further run, with no atom moved. All the others leave it out.", "The hull is built from a list of measured and predicted phases of these elements, in the same method. Most of those were relaxed by a learned potential and then loosely by DFT, which in a few left the potential's cell as it was.", "In our tests the cohesive energies of 22 transition metals missed by 0.4 eV per atom on average, and a compound carries its elements' errors in proportion.", "The states at the Fermi level are averaged over about 0.1 eV.", "The formation energy is relative to hcp Y (ferromagnetic in r²SCAN, unlike the real metal; the moments lower that metal by about 40 meV per Y atom), fcc Cu and grey Sn.", "r²SCAN puts grey tin, the reference for Sn, about 0.1 eV per atom too far below white tin, the metal (against the real difference in Mehl et al., arXiv:2010.07168). So a metal's formation energy can be about 0.1 eV too high for each Sn atom, as our fit to measured intermetallics also finds, with a wide scatter. That changes its energy above the hull only where elemental Sn is a competing phase."], "structure": {"cell": {"a": 4.466, "c": 7.599}, "sites": [["Y", "2a", 0, 0, 0], ["Cu", "2c", "1/3", "2/3", 0.25], ["Sn", "2d", "1/3", "2/3", 0.75]], "relaxed_in": "r²SCAN", "before_relaxation": {"source": "a calculated one from the Open Quantum Materials Database", "space_group": "P6_3/mmc", "cell": {"a": 4.506, "c": 7.486}, "sites": [["Y", "2a", 0, 0, 0], ["Cu", "2c", "1/3", "2/3", 0.25], ["Sn", "2d", "1/3", "2/3", 0.75]]}}, "values": {"formation_energy_eV_per_atom": -0.632, "energy_above_hull_meV_per_atom": 50, "cohesive_energy_eV_per_atom": 4.39, "band_gap_eV": 0.0, "states_at_fermi_level_per_eV_per_atom": 0.28, "unenhanced_sommerfeld_coefficient_mJ_per_K2_per_mol_of_atoms": 0.66, "density_g_per_cm3": 6.86, "volume_Å3_per_atom": 21.87, "magnetic_order": "none", "formation_energy_with_spin_orbit_eV_per_atom": -0.633, "band_gap_with_spin_orbit_eV": 0.0, "states_at_fermi_level_with_spin_orbit_per_eV_per_atom": 0.28, "dimensions_of_bonding": 3, "is_polar": false, "nearest_neighbours_Å": {"Cu–Sn": 2.58, "Y–Cu": 3.2}, "neighbours": {"Y": "6 Cu at 3.20 Å, 6 Sn at 3.20 Å and 2 Y at 3.80 Å", "Cu": "3 Sn at 2.58 Å and 6 Y at 3.20 Å", "Sn": "3 Cu at 2.58 Å and 6 Y at 3.20 Å"}, "lowest_mixture_of_other_formulas": [{"formula": "Y3Cu4Sn4", "space_group": "Immm", "share_of_atoms": 0.589, "formation_energy_eV_per_atom": -0.567, "structure_is_from": "the Materials Project"}, {"formula": "Y5Sn4", "space_group": "Pnma", "share_of_atoms": 0.268, "formation_energy_eV_per_atom": -0.891, "structure_is_from": "the Materials Project"}, {"formula": "YCu5", "space_group": "P6/mmm", "share_of_atoms": 0.143, "formation_energy_eV_per_atom": -0.194, "structure_is_from": "the Materials Project"}], "energy_above_that_mixture_meV_per_atom": -31}, "notes_on_the_results": {"notes": ["The crystal lies 50 meV per atom above another structure of this formula, one from our own calculations in space group F-43m. That structure has a formation energy of −0.681 eV per atom and 22.4 Å³ per atom, and is listed with 3 atoms in its primitive cell. On its own mesh of k-points, that structure's gap is zero in r²SCAN.", "The relaxed crystal is itself among the listed phases, one built by analogy with a form of TmCuSn.", "No lower state came from starting with parallel spins.", "Its electrons could fill whole bands, but these overlap the next by at least 1.18 eV."]}, "run_times": {"relaxation_and_ground_state": ["The learned potential PET-MAD, first guess at the structure, which DFT may not use (6 atoms): 8 s on 4 vCPUs (AMD EPYC).", "r²SCAN single point, 5 runs (6 atoms): from 11 s (75 k-points, spin-polarised) to 25 s (320 k-points, spin-polarised, light settings) on 4 vCPUs (Intel Xeon), summing to 73 s.", "r²SCAN relaxation (6 atoms, 405 k-points, 4 steps): 15 s on 4 vCPUs (Intel Xeon).", "r²SCAN single point with band energies (6 atoms, 486 k-points, bands at 155 k-points): 21 s on 4 vCPUs (Intel Xeon).", "r²SCAN single point with density of states (6 atoms, 196 k-points, 1,568-point k-mesh for the density of states): 21 s on 4 vCPUs (Intel Xeon).", "r²SCAN+SOC single point with density of states (6 atoms, 196 k-points, 1,568-point k-mesh for the density of states): 16 s on 16 vCPUs (Intel Xeon).", "Together these used 13 vCPU-minutes."]}}